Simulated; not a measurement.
{"formula": "HgBeS2", "space_group": "I-42d", "property": "surface energy and band edges", "of": {"face": "(1 0 1)", "terminations": ["half a plane of S, with Hg at 0.60 Å beneath it as cut", "half a plane of S, with Hg at 0.60 Å beneath it as cut"]}, "method": {"name": "r²SCAN on a slab, with HSE06 for the band edges that are marked so", "program": "dft", "known_error": "In our tests on ten faces, ionisation energies were on average 0.4 eV off in HSE06 and 0.8 in r²SCAN, and up to 1.1 and 1.7 too low (MgO), and seven faces' affinities 0.3 and 0.4 eV off on average, and up to 0.9 and 1.2; the surface energy is untested."}, "notes": ["The band edges are the crystal's own, and leave out the face's states in the gap, which either side may hold.", "The cut leaves half of one plane on each side, and a face that ends in a whole plane can have very different values.", "The cut breaks 9.4 Hg–S (2.56 Å) and 3.1 Be–S (2.12 Å) bonds per nm², for the two new faces together.", "The slab's two sides end in the same planes, but their atoms may lie differently, so its energy and stress are their means, and any pair of numbers has one for each.", "The slab is bare and stoichiometric. A learned potential (PET-OMat) chose its cut and starting positions, from which r²SCAN relaxed it, with its middle held. A reconstruction may have been missed.", "The values leave out spin–orbit coupling.", "The remaining notes are on the crystal's structure and ground state.", "The gap in r²SCAN is typically 20 to 30% too narrow, by our tests."], "caution": "Some of these results are doubtful; see the notes after them.", "structure": {"cell": {"a": 5.481, "c": 10.228}, "sites": [["Hg", "4a", 0, 0, 0], ["Be", "4b", 0, 0, 0.5], ["S", "8d", 0.3182, 0.25, 0.125]], "relaxed_in": "r²SCAN", "starting_structure": "a calculated one from the Alexandria database", "slab": {"atoms": 80, "thickness_A": 24.2, "surface_cell": {"a": 6.42, "b": 10.06, "gamma": 99.9}}}, "values": {"mean_surface_energy_J_per_m2": 0.61, "ionisation_energy_eV": [6.55, 6.57], "electron_affinity_eV": [4.67, 4.68], "ionisation_energy_hse06_eV": [6.92, 6.93], "electron_affinity_hse06_eV": [4.43, 4.43], "filled_surface_states_above_valence_top_eV": 0.66, "mean_tensile_surface_stress_averaged_over_directions_N_per_m": -0.2, "outer_atoms_move_out_from_slab_middle_A": [{"S": 0.17}, {"S": 0.12}]}, "ground_state": {"method": "r²SCAN", "program": "dft", "energy_above_hull_meV_per_atom": 45, "magnetic_order": "none"}, "notes_on_the_results": {"notes": ["Relaxing moves Hg atoms by up to 1.2 Å, so the values are of a face that has rearranged, and may no longer end as it was cut.", "Another cut of this face gives 0.65 J/m².", "Another cut of this face, which the learned potential puts about as low or lower, wasn't calculated to the end or failed a check."]}, "run_times": {"this_property": ["The learned potential PET-OMat, first guess at the structure, which DFT may not use (8 atoms): 20 s on 4 vCPUs (Intel Xeon).", "The learned potential PET-OMat, screening and relaxations of candidate slabs, 3 runs (at most 128 atoms): from 51 s (1 face) to 5.2 min (13 faces) on 16 vCPUs (AMD EPYC), summing to 7.4 min.", "r²SCAN relaxation in a fixed cell, 9 runs (cell with vacuum): from 13 s (24 atoms, 9 k-points, 6 steps) to 2.5 min (80 atoms, 6 k-points, 7 steps) on 16 vCPUs, summing to 8.2 min.", "r²SCAN relaxation in a fixed cell (48 atoms, 6 k-points, cell with vacuum, 5 steps): 4 s on one H100 GPU.", "r²SCAN single point, 8 runs: from 5 s (8 atoms, 104 k-points) to 42 s (48 atoms, 3 k-points, cell with vacuum) on 4 vCPUs, summing to 3.0 min.", "r²SCAN single point, 15 runs: from 15 s (48 atoms, 8 k-points, cell with vacuum) to 5.9 min (80 atoms, 54 k-points, cell with vacuum) on 16 vCPUs (Intel Xeon), summing to 19 min.", "r²SCAN single point with band energies, 5 runs (cell with vacuum): from 45 s (40 atoms, 16 k-points, bands at 20 k-points) to 3.5 min (80 atoms, 8 k-points, bands at 17 k-points) on 16 vCPUs (Intel Xeon), summing to 10 min.", "r²SCAN single point with band energies (8 atoms, 75 k-points, bands at 1 k-point): 6 s on 4 vCPUs (Intel Xeon).", "HSE06 single point with band energies (8 atoms, 75 k-points, bands at 1 k-point): 17 s on 16 vCPUs (AMD EPYC).", "HSE06 single point, 4 runs (cell with vacuum): from 22 s (24 atoms, 4 k-points) to 1.9 min (48 atoms, 6 k-points) on 16 vCPUs (Intel Xeon), summing to 4.8 min.", "Together these used 14 vCPU-hours and 4 s of an H100.", "These runs were for 5 cuts of its faces together."]}}